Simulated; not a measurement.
{"formula": "Ge", "space_group": "Fd-3m", "property": "surface energy and band edges", "of": {"face": "(1 1 0)", "termination": "2 Ge, with 3 Ge at 1.26 Å beneath it as cut"}, "method": {"name": "r²SCAN on a slab, with HSE06 for the band edges that are marked so", "program": "dft", "known_error": "In our tests on ten faces, ionisation energies were on average 0.4 eV off in HSE06 and 0.8 in r²SCAN, and up to 1.1 and 1.7 too low (MgO), and seven faces' affinities 0.3 and 0.4 eV off on average, and up to 0.9 and 1.2; the surface energy is untested."}, "notes": ["The band edges are the crystal's own, and leave out the face's states in the gap.", "The cut isn't flat, but goes round some atoms.", "The cut breaks 7.3 Ge–Ge (2.46 Å) bonds per nm², for the two new faces together.", "The slab is bare and stoichiometric. A learned potential (PET-OMat) chose its cut and starting positions, from which r²SCAN relaxed it, with its middle held. A reconstruction may have been missed."], "values": {"surface_energy_J_per_m2": 0.95, "ionisation_energy_eV": 5.32, "electron_affinity_eV": 4.26, "ionisation_energy_hse06_eV": 5.47, "electron_affinity_hse06_eV": 4.05, "gap_at_face_eV": 0.66, "filled_surface_states_above_valence_top_eV": 0.21, "empty_surface_states_below_conduction_bottom_eV": 0.19, "tensile_surface_stress_averaged_over_directions_N_per_m": -0.2, "outer_atoms_move_out_from_slab_middle_A": {"Ge": {"least": -0.61, "greatest": 0.18}}}, "measured": ["Measured on Ge (diamond, Fd-3m): electron affinity 4.1 eV (300 K).", "Measured on Ge (diamond, Fd-3m): electron affinity 4.13 eV (298 K).", "Measured on Ge (diamond, Fd-3m): electron affinity 4 eV (300 K).", "Measured on Ge (phase not stated): ionisation energy 4.8 eV (photothreshold).", "Measured on Ge (phase not stated): surface energy 0.76 J/m² (single crystal, (111) face, 1209 K)."], "structure": {"origin_choice": 2, "cell": {"a": 15.249}, "sites": [["Ge", "8a", 0.125, 0.125, 0.125], ["Ge", "32e", 0.2169, 0.2169, 0.2169], ["Ge", "96g", 0.0674, 0.0674, 0.3704]], "relaxed_in": "r²SCAN", "starting_structure": "a calculated one from the Materials Project", "slab": {"atoms": 102, "thickness_A": 16.2, "surface_cell": {"a": 10.78, "b": 15.25, "gamma": 90.0}}}, "ground_state": {"method": "r²SCAN", "program": "dft", "energy_above_hull_meV_per_atom": 45, "magnetic_order": "none"}, "notes_on_the_results": {"notes": ["The remaining notes are on the crystal's structure and ground state.", "Another structure of this formula, a measured one (COD 9011999) in space group Fd-3m too but with its atoms arranged differently, lies 44 meV per atom below the crystal.", "At its size, the gap in r²SCAN is typically 20 to 40% too narrow, by our tests, and can be under half the real one."]}, "run_times": {"this_property": ["The learned potential PET-OMat, first guess at the structure, which DFT may not use (34 atoms): 9 s on 4 vCPUs (Intel Xeon).", "The learned potential PET-OMat, screening and relaxations of candidate slabs, 4 runs: from 57 s (at most 128 atoms, 1 face) to 4.3 min (at most 128 atoms, 5 faces) on 16 vCPUs, summing to 9.0 min.", "r²SCAN relaxation in a fixed cell, 7 runs (cell with vacuum): from 36 s (68 atoms, 4 k-points, 6 steps) to 3.8 min (102 atoms, 16 k-points, 5 steps) on 16 vCPUs (AMD EPYC), summing to 13 min.", "r²SCAN single point, 10 runs: from 17 s (68 atoms, 4 k-points, cell with vacuum) to 4.3 min (102 atoms, 36 k-points, cell with vacuum) on 16 vCPUs (AMD EPYC), summing to 13 min.", "r²SCAN single point, 2 runs (34 atoms): 57 s (36 k-points) and 89 s (42 k-points) on 4 vCPUs (AMD EPYC).", "r²SCAN single point with band energies, 2 runs (102 atoms, cell with vacuum): 94 s (9 k-points, bands at 6 k-points) and 2.8 min (6 k-points, bands at 12 k-points) on 16 vCPUs (AMD EPYC).", "r²SCAN single point with band energies, 2 runs (34 atoms, bands at 1 k-point): 14 s (16 k-points) and 16 s (2×2×2 k-mesh) on 4 vCPUs (AMD EPYC).", "HSE06 single point with band energies (34 atoms, 16 k-points, bands at 1 k-point): 56 s on 32 vCPUs (AMD EPYC).", "HSE06 single point, 3 runs (68 atoms, 4 k-points, cell with vacuum): 53 min to 2.4 h each on 32 vCPUs, summing to 5.2 h.", "Together these used 176 vCPU-hours.", "These runs were for 3 cuts of its faces together."]}}